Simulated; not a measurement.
{"formula": "MgRu2O6", "space_group": "P321", "property": "plasma frequency and Fermi velocity", "method": {"name": "r²SCAN", "program": "The DFT code and BoltzTraP2 26.3.1", "known_error": "In our tests on 28 metals, its plasma frequencies missed the measured ones by 13% in the median and were mostly too high, most of all in the magnets Fe and FeSn, at 1.7 and 2.6 times the measured."}, "notes": ["BoltzTraP2 interpolated the bands from 255 irreducible k-points. The sums over the Fermi surface are at 300 K, without spin–orbit coupling. The plasma frequency is Drude's, unscreened. All electrons are taken to have one mean free path λ, which isn't calculated. Correlations that make electrons heavier are left out.", "These are the figures of the magnetic order that is given, and can change much with that order.", "The remaining notes are on the crystal's structure and ground state.", "Without a U, r²SCAN can turn an insulating oxide or halide with moments into a metal.", "r²SCAN can give a metal moments that are too large, or that the real one lacks, and can choose the wrong order."], "caution": "Some of these results are doubtful; see the notes after them.", "values": {"plasma_frequency_eV": 0.56, "rms_fermi_velocity_1e5_m_per_s": 1.37, "resistivity_times_mean_free_path_1e-16_ohm_m2": 239, "lowest_plasma_frequency_eV": 0.48, "highest_plasma_frequency_eV": 0.69, "resistivity_times_mean_free_path_along_best_axis_1e-16_ohm_m2": 150, "resistivity_times_mean_free_path_along_worst_axis_1e-16_ohm_m2": 341, "spin_polarisation_of_current_percent": 30}, "structure": {"cell": {"a": 8.559, "c": 4.312}, "sites": [["Mg", "1a", 0, 0, 0], ["Mg", "2d", "1/3", "2/3", 0.4974], ["Ru", "3e", 0.3438, 0, 0], ["Ru", "3f", 0.6775, 0, 0.5], ["O", "6g", 0.1029, 0.5583, 0.2504], ["O", "6g", 0.1107, 0.2307, 0.2436], ["O", "6g", 0.2157, 0.4357, 0.7435]], "relaxed_in": "r²SCAN", "starting_structure": "a calculated one from the Alexandria database"}, "ground_state": {"method": "r²SCAN", "program": "dft", "energy_above_hull_meV_per_atom": 52, "magnetic_order": "ferrimagnetic"}, "notes_on_the_results": {"notes": ["The plasma frequency is 0.48 eV in the ab plane and 0.69 along c, with a root mean square of 0.56.", "The resistivity times λ is 341 × 10⁻¹⁶ Ω m² in the ab plane and 150 along c, with a harmonic mean of 239.", "The mean plasma frequency is 0.33 eV for the spin of the positive moments and 0.45 eV for the spin of the negative moments, which add in squares. In these sums the two spins have 0.02 and 0.05 states per eV and atom, with root-mean-square velocities of 1.56 and 1.29 × 10⁵ m/s. With one relaxation time, the current's spin polarisation is 30%, in favour of the spin of the negative moments.", "In this method it has few carriers, whose number rests on a slight overlap of the bands, so these figures are only rough.", "The remaining notes are on the crystal's structure and ground state.", "The crystal lies 52 meV per atom above another structure of this formula, one from OQMD in space group P4_2/mnm.", "Its opposed Ru moments are equal, as in an antiferromagnet, and it counts as ferrimagnetic only because no symmetry relates their sites.", "The ground state leaves out spin–orbit coupling, which is strong on Ru, and can change or remove the moments, and with them the order and any gap."]}, "run_times": {"this_property": ["r²SCAN single point with band energies, 5 runs (27 atoms, 360 k-points, spin-polarised): from 60 s (bands at 44 k-points) to 2.8 min (bands at 320 k-points) on 16 vCPUs (AMD EPYC), summing to 9.1 min.", "BoltzTraP2, band interpolation and Boltzmann transport, 3 runs (27 atoms, 12 bands): from 5 s (44 irreducible k-points) to 7 s (255 irreducible k-points) on 4 vCPUs (AMD EPYC), summing to 17 s.", "Together these used 2.4 vCPU-hours."]}}